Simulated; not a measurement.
{"formula": "Y4Ag3In2", "space_group": "C2/m", "property": "orbital make-up of the electronic states", "method": {"name": "r²SCAN, with Löwdin's projections of the states", "program": "our DFT code", "known_error": "In our tests on 61 crystals, our DFT code and VASP agreed within 0.05 eV on a centre and 1 point on a share nine times in ten, but another choice of orbitals often changes a share by 10 to 60% of itself, and typically moves a centre by 0.1 eV, or by 0.3 for an early metal's d and 0.7 for a metal's p."}, "notes": ["Our DFT code projects the states on free atoms' orbitals, made orthogonal by Löwdin's method, and our own script averages over energy, so counts and shares are approximate.", "A shell's centre is the mean energy of the middle 80% of its filled states, over all its element's atoms, and its marks are the means around their 10% and 90% points. Its count includes its share of the bonds, so a formally empty shell has one too.", "Energies are from the Fermi level, and states are counted down to −12 eV, or −17 for Y 4d, In 5s and In 5p. A shell may have gaps between its marks, so its centre is a mean and needn't be a level. Weight in a distant band can pull a mark far out, and the centre too.", "Densities of states are of both spins, and are converged to about 5%, except beside narrow peaks and in dips. Those at the Fermi level are averaged over about 0.1 eV, so beside a steep edge they take in its tail.", "The rest of the states lies in shells that aren't named, such as most elements' outer s, or in no orbital, as between the atoms. Most metals' empty p shells aren't projected on, so their neighbours' counts and shares take in part of that weight.", "The d shell of Y is wide enough to take in part of the neighbours' states, so its weight in the filled states and at the Fermi level can be too high.", "These states are calculated without spin–orbit coupling, which would split In 5p."], "values": {"filled_shells": {"Y 4d": {"electrons_per_atom": 2.1, "centre_eV": -2.01, "lower_mark_eV": -5.5, "upper_mark_eV": -0.3}, "Ag 4d": {"electrons_per_atom": 9.7, "centre_eV": -5.33, "lower_mark_eV": -6.0, "upper_mark_eV": -4.7}, "In 5s": {"electrons_per_atom": 1.2, "centre_eV": -5.87, "lower_mark_eV": -7.1, "upper_mark_eV": -3.0}, "In 5p": {"electrons_per_atom": 2.7, "centre_eV": -2.01, "lower_mark_eV": -4.8, "upper_mark_eV": -0.6}}, "states_at_the_fermi_level_per_eV_per_atom": 0.61, "mean_states_per_eV_per_atom_in_ranges_from_the_fermi_level": {"−1.5 to 0 eV": 0.57, "−0.3 to 0 eV": 0.5, "0 to 0.3 eV": 0.77, "0 to 1.5 eV": 0.78}, "shares_at_the_fermi_level_percent": {"Y 4d": 75, "In 5p": 8, "Ag 4d": 2, "In 5s": 1, "the rest": 14}, "states_at_the_fermi_level_per_eV_per_atom_of_its_element": {"Y 4d": 1.04, "Ag 4d": 0.044, "In 5s": 0.03, "In 5p": 0.21}}, "structure": {"cell": {"a": 10.159, "b": 4.927, "c": 9.074, "beta": 104.97}, "sites": [["Y", "4i", 0.0676, 0, 0.3486], ["Y", "4i", 0.3641, 0, 0.1042], ["Ag", "2a", 0, 0, 0], ["Ag", "4i", 0.3657, 0, 0.4339], ["In", "4i", 0.2644, 0, 0.7318]], "relaxed_in": "r²SCAN", "starting_structure": "a calculated one from the Alexandria database"}, "ground_state": {"method": "r²SCAN", "program": "our DFT code", "energy_above_hull_meV_per_atom": 70, "magnetic_order": "none"}, "notes_on_the_results": {"notes": ["Within 1.5 eV of the Fermi level the density of states, per eV and atom and averaged over about 0.1 eV, is highest (0.96) at +0.40 eV. Within 1.5 eV of the Fermi level it is lowest (0.41) at −0.45 eV."]}, "run_times": {"this_property": ["Our DFT code, r²SCAN single point with density of states (9 atoms, 256 k-points, 1,800-point k-mesh for the density of states): 46 s on 16 vCPUs (AMD EPYC)."]}}